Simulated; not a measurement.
{"formula": "SrCoZn2Ga", "space_group": "P4/mmm", "property": "electric field gradients and quadrupole couplings", "method": {"name": "r²SCAN", "program": "dft", "known_error": "In our tests on 74 crystals, none a known magnet or with a U, 83 quadrupole couplings lay typically 10% from the measured ones, but small ones can be far off, and in four salts with nearly degenerate d orbitals Fe's Mössbauer splittings were mostly 1.6 to 3 times too large."}, "notes": ["The gradients are for atoms at rest. Vzz is the tensor's principal value of largest size. A coupling is the size of eQVzz/h, for the isotope's tabulated quadrupole moment Q (Stone, IAEA, INDC(NDS)-0833, 2021).", "The gradients are those of the magnetic state, whose order, uneven filling of the orbitals or slight distortion can give a site a gradient or an asymmetry that the structure's symmetry forbids. Where it makes a site's atoms differ, the largest is given. An NQR line leaves out the hyperfine field of that order, which would split it.", "The remaining notes are on the crystal's structure and ground state.", "r²SCAN puts the magnetic metals Cr, Fe and Co too low in energy beside many of their compounds, so one that has been made can seem unstable, most of all where that element is among its competing phases.", "r²SCAN can give a metal moments that are too large, or that the real one lacks, and can choose the wrong order."], "caution": "Some of these results are doubtful; see the notes after them.", "values": {"sites": {"Sr": {"Vzz_1e21_V_per_m2": -0.21, "asymmetry": 0.0, "isotope": "87Sr", "quadrupole_coupling_size_MHz": 1.55, "highest_NQR_line_MHz": 0.258}, "Co": {"Vzz_1e21_V_per_m2": 1.18, "asymmetry": 0.0, "isotope": "59Co", "quadrupole_coupling_size_MHz": 12.0, "highest_NQR_line_MHz": 2.57}, "Zn": {"Vzz_1e21_V_per_m2": -11.8, "asymmetry": 0.1, "isotope": "67Zn", "quadrupole_coupling_size_MHz": 34.7, "highest_NQR_line_MHz": 10.4}, "Ga": {"Vzz_1e21_V_per_m2": -17.2, "asymmetry": 0.0, "Vzz_axis": "along c (towards a neighbouring Co)", "isotope": "69Ga", "quadrupole_coupling_size_MHz": 71.1, "highest_NQR_line_MHz": 35.5}}}, "structure": {"cell": {"a": 4.67, "c": 4.536}, "sites": [["Sr", "1a", 0, 0, 0], ["Co", "1d", 0.5, 0.5, 0.5], ["Zn", "2e", 0, 0.5, 0.5], ["Ga", "1c", 0.5, 0.5, 0]], "relaxed_in": "r²SCAN", "starting_structure": "a calculated one from the Alexandria database"}, "ground_state": {"method": "r²SCAN", "program": "dft", "energy_above_hull_meV_per_atom": 102, "magnetic_order": "antiferromagnetic"}, "notes_on_the_results": {"notes": ["By Löwdin's projections, Ga's p orbital along the axis of Vzz holds 1.02 electrons, and the two across it 0.83 each on average. These counts move charge from anions to cations, so they compare only between sites with like neighbours, and to about 0.03 electron. In our tests an imbalance of under 0.2 electron followed the gradient poorly.", "At Sr, Co and Zn, a coarser mesh of k-points may change the gradient by up to a quarter, or by 0.04 × 10²¹ V/m² where it is small."]}, "run_times": {"this_property": ["r²SCAN single point with electric field gradients, 2 runs (10 atoms, spin-polarised): 52 s (10×10×10 k-mesh) and 64 s (2,000 k-points) on 16 vCPUs (AMD EPYC).", "r²SCAN single point (10 atoms, 8×8×8 k-mesh, spin-polarised): 30 s on 16 vCPUs (AMD EPYC).", "Together these used 39 vCPU-minutes."]}}